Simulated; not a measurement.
{"material": "amorphous Ge₈Se₆₀Te₃₂", "family": "infrared chalcogenide glasses", "design": {"base": "Se", "second": "Ge", "second_percent": 8, "third": "Te", "third_percent": 32, "fourth": null, "fourth_percent": 0}, "nominal_atomic_percent": {"Ge": 8.0, "Se": 60.0, "Te": 32.0}, "method": "One cell of this glass. A learned potential (a NEP) made a melt of about 100 atoms at 1400 K. The DFT code then cooled it on r²SCAN+rVV10's own forces, from 1200 to 300 K at 14 K/ps under 0.3 GPa, at Γ, with large-core PAW datasets, a cutoff of 300 eV, a smearing of 0.15 eV, steps of 10 fs and a loose convergence of the electrons. It then relaxed the atoms and the volume at 0 K, with its usual datasets. One cell's values scatter about the glass's. The load was chosen to bring six trial glasses near their measured densities when a learned potential cooled them. So fast a quench leaves more disorder than a real glass has, and the composition may really crystallise or unmix. The DFT code calculated the cells in r²SCAN+rVV10 at Γ, without spin. A cell counts as relaxed if no force is over 0.15 eV/Å. A learned potential proposes how the ions follow a strain or a field, and directions in which it slides are pinned. That can leave one cell's modulus a fifth too high. The moduli are Voigt's averages, an upper bound. Neighbours are counted within 0.4 Å of the sum of their covalent radii but not across four-membered rings, and their means are over the atoms. The mean bond length averages each kind of bond's median. The formation energy is from the elements' crystals, in the same build and at the same cutoff but on their own k-meshes, with no correction. The electrons' responses are plain r²SCAN's. ε∞ and the Born charges are by perturbation theory, on a shifted 2×2×2 mesh. The spectrum is the DFT code's, of independent electrons on a 2×2×2 mesh, with the empty bands raised by HSE06's shift. Tauc's line is fitted where α is 100,000 to 400,000 per cm. The index is at 1550 nm, from that spectrum alone. The index leaves out the defects' absorption, below the Tauc gap or under 0.25 eV in r²SCAN. From that cut up to the foot of the range of Tauc's fit, or to 0.2 eV above the cut if that is higher, ε₂ is capped by a curve of Tauc's form, (1 − cut/E)², which is scaled to meet the spectrum there, so that ε₂ falls to zero with no step. That shape is a choice. The cut, and the share of ε₂ that the cap keeps, are the whole glass's. A nearly gapless cell's index can be a fifth from the others'. In plain r²SCAN this cell's gap is 1.08 eV at Γ, but 1.00 eV on the spectrum's mesh, so a gap at Γ overstates its band gap.", "check_against_measurements": "None of these values has been checked against measurements.", "atoms_in_the_cell": {"Ge": 8, "Se": 60, "Te": 32}, "density_g_per_cm3": 4.739, "youngs_modulus_gpa": null, "mean_coordination": 2.16, "mean_bond_length_angstrom": 2.49, "formation_energy_ev_per_atom": 0.018, "static_dielectric_constant": 12.875, "refractive_index": 3.016, "tauc_gap_ev": 1.285, "bulk_modulus_gpa": null, "shear_modulus_gpa": null, "electronic_dielectric_constant": 9.236, "hse06_gap_between_levels_at_gamma_ev": 1.55, "failures": [], "structure_relaxed_by_dft": {"cubic_cell_side_angstrom": 14.88, "positions_angstrom": {"Ge": [[9.49, 1.699, 8.41], [5.273, 6.804, 1.614], [13.446, 9.462, 4.785], [13.208, 9.152, 12.575], [11.656, 12.46, 3.999], [1.43, 2.118, 0.944], [2.148, 1.888, 11.963], [7.66, 13.834, 14.283]], "Se": [[7.873, 10.167, 10.618], [12.595, 14.64, 4.101], [1.146, 5.524, 2.275], [12.075, 7.247, 8.418], [4.389, 14.05, 10.158], [3.074, 11.22, 14.862], [10.253, 8.703, 8.976], [12.716, 2.16, 7.502], [5.522, 5.411, 13.43], [3.679, 11.706, 5.366], [10.869, 7.939, 1.613], [10.161, 1.902, 2.752], [7.238, 12.338, 4.81], [7.828, 7.382, 4.423], [3.538, 1.881, 2.09], [7.115, 8.217, 0.954], [6.628, 14.825, 12.502], [4.212, 8.14, 8.925], [14.16, 10.008, 14.569], [9.681, 12.335, 2.703], [1.343, 3.266, 13.736], [8.411, 5.121, 0.931], [14.801, 14.572, 13.594], [5.492, 3.007, 6.977], [0.029, 7.664, 4.373], [4.345, 11.74, 9.874], [14.491, 13.931, 5.425], [3.974, 7.662, 3.399], [14.204, 10.382, 6.854], [0.841, 2.223, 9.963], [6.48, 4.836, 2.287], [11.193, 10.39, 12.141], [10.931, 3.578, 8.187], [13.342, 11.059, 3.057], [10.917, 12.267, 6.303], [3.727, 5.914, 0.032], [10.03, 13.838, 14.041], [5.405, 5.323, 6.553], [4.29, 2.548, 11.162], [5.425, 13.086, 6.172], [3.172, 14.826, 8.206], [6.934, 14.464, 1.586], [14.733, 9.349, 10.749], [11.209, 8.639, 4.878], [14.757, 3.505, 2.152], [10.452, 7.691, 14.199], [0.304, 4.568, 5.808], [2.305, 6.214, 11.532], [4.519, 12.722, 13.852], [14.135, 6.99, 2.129], [2.039, 14.436, 12.547], [11.646, 1.134, 11.28], [2.347, 3.42, 5.84], [14.075, 13.941, 8.46], [0.596, 14.769, 1.005], [6.417, 10.358, 1.626], [3.717, 5.966, 9.666], [3.041, 8.321, 6.859], [7.856, 2.205, 10.091], [10.485, 14.776, 9.661]], "Te": [[10.488, 11.67, 0.38], [11.38, 6.425, 6.114], [0.905, 11.545, 11.466], [12.108, 3.203, 14.241], [0.555, 8.217, 7.45], [1.443, 13.002, 7.812], [9.974, 2.646, 12.61], [6.997, 2.184, 5.052], [6.74, 8.051, 11.602], [13.855, 3.637, 10.876], [8.857, 10.787, 6.077], [3.631, 3.898, 3.632], [7.898, 6.072, 6.701], [8.561, 0.364, 6.381], [8.624, 6.05, 11.521], [12.519, 6.688, 12.97], [12.191, 1.243, 1.287], [2.944, 9.423, 13.025], [8.011, 1.868, 1.377], [10.468, 5.498, 2.388], [5.754, 2.79, 13.239], [2.84, 12.771, 3.205], [6.772, 11.317, 14.085], [6.549, 11.143, 8.652], [1.607, 0.114, 4.248], [14.859, 6.167, 10.45], [7.261, 4.617, 9.529], [11.505, 10.861, 9.665], [13.606, 13.19, 10.902], [13.401, 2.855, 5.166], [1.102, 8.225, 14.755], [5.898, 9.002, 4.518]]}}, "notes_on_the_results": {"why_null": "Values of youngs_modulus_gpa, bulk_modulus_gpa and shear_modulus_gpa that aren't known to be sound are left out."}, "run_times": ["melt and quench on a learned NEP in LAMMPS, and an anneal on PET-MAD-S 1.6, of which only 4 hot melts are used here, 6 runs (100 atoms): 864 to 1,839 s each on 4 vCPUs (AMD EPYC).", "r²SCAN+rVV10 dynamics in the DFT code, for one of a quench's four stages, 16 runs (100 atoms): 171 to 221 s each on one H100.", "r²SCAN+rVV10 relaxation, 4 runs (100 atoms): 233 to 377 s each on 8 vCPUs (AMD EPYC, Intel Xeon).", "r²SCAN optical spectrum and HSE06 levels in the DFT code, 4 runs (100 atoms): 149 to 468 s each on 16 vCPUs (AMD EPYC, Intel Xeon).", "r²SCAN+rVV10 elastic constants in the DFT code, with the ions' moves proposed by the learned potential PET-MAD-S 1.6, 4 runs (100 atoms): 195 to 360 s each on 16 vCPUs (AMD EPYC).", "r²SCAN response to a field in the DFT code, 4 runs (100 atoms): 23 to 34 s each on one H100.", "r²SCAN+rVV10 force constants in the DFT code, along moves proposed by the learned potential PET-MAD-S 1.6, 4 runs (100 atoms): 165 to 496 s each on 16 vCPUs (AMD EPYC, Intel Xeon)."]}